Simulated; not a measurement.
{"formula": "Sc2CuZn", "space_group": "Fm-3m", "property": "Bader charges", "method": {"name": "r²SCAN, with Bader's analysis of the density", "program": "our DFT code", "known_error": "In our tests on over 100 crystals, our DFT code's and VASP's mean charges of an element differed by 0.01 e in the median, and by about 0.3 e at most, in perchlorates, where our DFT code's match a calculation with all the electrons."}, "notes": ["A Bader charge is not an oxidation state: in a salt it's usually smaller, and in an alloy it also counts how the atoms share the space.", "Our own script averages the atoms' charges, and gives any maximum of the density on a bond between two like atoms of a non-metal or metalloid to those atoms.", "Electrons between the atoms, as in an electride, count as an atom's unless the density has a maximum there."], "structure": {"cell": {"a": 6.571}, "sites": [["Sc", "8c", 0.25, 0.25, 0.25], ["Cu", "4a", 0, 0, 0], ["Zn", "4b", 0.5, 0.5, 0.5]], "relaxed_in": "r²SCAN", "starting_structure": "a calculated one from the Materials Project"}, "values": {"mean_charges_e": {"Sc": 1.48, "Cu": -1.53, "Zn": -1.43}, "mean_basin_volumes_Å3": {"Sc": 11.9, "Cu": 23.3, "Zn": 23.8}}, "ground_state": {"method": "r²SCAN", "program": "our DFT code", "energy_above_hull_meV_per_atom": 11, "magnetic_order": "none"}, "run_times": {"this_property": ["Our DFT code, r²SCAN single point with Bader charges (4 atoms, 14×14×14 k-mesh): 11 s on 4 vCPUs (AMD EPYC)."]}}